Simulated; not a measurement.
{"step": "Ru(EtCp)(dmpd)* → Ru(EtCp)* + dmpd*", "covered_by": "dmpd*, 2 in the cell, or 1.2 a nm²", "abbreviations": {"dmpd": "2,4-dimethylpentadienyl, C7H11", "EtCp": "ethylcyclopentadienyl, C7H9"}, "face": "Ru(10-15)", "about": "Part of a network of reactions for the thermal atomic layer deposition of Ru on itself. The slab was cut from the crystal at rev-vdW-DF2's lattice (a = 2.711, c = 4.276 Å), and is 7.2 Å thick, with its lowest 50% of atoms held. It has narrow (0001) terraces, between steps of both close-packed sorts. In rev-vdW-DF2's tests of this slab with Cl, CO and an adatom, a finer k-mesh than the energies' moved an energy of adsorption by up to 0.01 eV (0.6%), a wider cell (where the site was the same) by 0.01 eV (0.6%), and more held layers by 0.13 eV (7.0%), where the percentages are of those energies' mean size.", "method": "Plane-wave PAW DFT in our DFT code. rev-vdW-DF2 made the structures and vibrations, from starts that learned potentials proposed, and r²SCAN+rVV10, optB88-vdW and RPBE are single points on those structures. optB88-vdW is close kin to rev-vdW-DF2, so their agreement shows little. RPBE has no dispersion, so it binds large fragments too weakly, to the slab and to each other. A star marks what is adsorbed. Energies are electronic, with no zero-point energy unless they say so. PET-MAD ran with D3 dispersion. The slab is Ru100, with its lowest 50 atoms held, in a cell of 1.69 nm² by 25 Å, with a dipole correction. Its k-mesh is 2×2 shifted for structures and 2×2 shifted for energies, which are extrapolated from a Gaussian smearing of 0.2 eV. Each energy had a search for lower electronic states. rev-vdW-DF2's also tested for a magnet, and the other methods have spin only where it found one. In a bond or a structure the slab's atoms are marked (s) and the layer's (l), and z is from the slab's highest atom under the layer alone. Atoms count as bonded within 1.22 times the sum of their covalent radii plus 0.1 Å, and hollows of different stacking aren't told apart. Wavenumbers are with the slab held still, so by the reduced mass the stretch of a bond to one of its atoms is too low, by up to about half where that atom is much the lighter. The layer is held still too, so the stretch of a heavy atom's bond to one of its light atoms can be several times too low. The layer's copies are spectators, and whatever the equation names is added to them. Every structure has that same count, which stay whole on the slab but are arranged anew, and its energy is taken against the layer alone, as its own search arranged it, which needn't be the lowest way. What is added can squeeze the spectators into the rest of a small cell, which can cost more than on a wide face at this coverage. Only a metal atom that is added, bare or in a complex, may bond to spectators, and not if one of its ligands is their like. Any other bond to one counts as another species, and so as another step. Whether such a layer would form, or last at a process's temperature, isn't tested here. Each reactant and product is at its lowest found, in a cell of its own with the whole layer. But Ru(EtCp)(dmpd)* was sought by landing the free molecule, so a lower form may lie behind a barrier. A path may pass through such a form, and the values still count from the given one.", "the_layer_alone_in_rev-vdW-DF2": {"copies_by_their_bonds": {"C to 1 Ru (×3); C to 2 Ru (×2)": 1, "C to 1 Ru (×2); C to 2 Ru (×3)": 1}}, "search": "The learned potential PET-MAD began 32 scans, tried tops in 96 further arrangements of the spectators, and refined the lowest. A further search put DFT's top on the clean face among the spectators. Another search began from a low pose of Ru(EtCp)(dmpd)* that DFT had relaxed. DFT tried only the lowest few paths, and a lower one may exist. Moves between sites, of the spectators too, are taken to be faster than the step.", "known_errors": ["Against 15 barriers of small molecules on Ru, Rh, Ir and NiAl, derived from measurements (three are those of functionals that match molecular beams, one of them RPBE), the mean absolute error was 0.41 eV (46% of the mean size) in rev-vdW-DF2, 0.50 (55%) in r²SCAN+rVV10, 0.35 (39%) in optB88-vdW and 0.16 (18%) in RPBE. On average rev-vdW-DF2 put the 7 from the gas 0.56 eV (77%) too low, the 5 splittings on the surface 0.29 eV (31%) too low and the 3 recombinations 0.28 eV (22%) too high. In rev-vdW-DF2, 29 differences between them of over 0.2 eV (0.87 on average) were 58% off, and 86% had the right sign. So rev-vdW-DF2 missed our pass mark (0.2 eV and 25%, with differences under 50% off and 85% right in sign). RPBE met it. Trends between faces are barely tested. No measured case had a halogen, a precursor or a large ligand, or was on Mo or a silicide.", "In all 26 whole reactions that were checked against tabulated enthalpies (of metal halides, carbonyls and RuO₄), all four methods put the way from the gaseous precursor to the film too far uphill, by a mean 1.6 to 1.9 eV a molecule (47% to 57% of the mean size). Their spread doesn't show this error, and how it's shared among the steps is unknown.", "That check is of clean faces. Among spectators only two values were checked, water's binding among O on Ru and CO's barrier to burning among O on Rh (with 0.44 of a layer, against the measured 0.5), and the mean absolute error was 0.18 eV (20% of the mean size) in rev-vdW-DF2, 0.33 (37%) in r²SCAN+rVV10, 0.18 (21%) in optB88-vdW and 0.27 (30%) in RPBE. These are too few for a pass.", "A lower arrangement may exist. A fragment that is no step's reactant has seldom had such a start.", "Of 161 random states and tops on covered faces, a search twice as long from another seed found one lower by over 0.1 eV for 29 (18%), by 1.12 eV at most, and only a higher one for 25. It found one for 1 of the 2 that had none.", "In 14 random cases with no spin in the narrower cells, VASP's r²SCAN+rVV10 gave the saddles' heights over their two ends within 0.008 eV of this program's on average (1.0% of their mean size), and 0.04 eV at worst."], "outcome": "The top is a saddle that was converged on DFT's forces, with a negative curvature along its mode. DFT relaxations from its two sides gave the structures before and after it. Those could stop at 0.05 eV/Å, so either may be a shelf and no true minimum.", "top_above_the_reactants_eV": {"covered": {"rev-vdW-DF2": 0.15, "r²SCAN+rVV10": 0.16, "optB88-vdW": 0.13, "RPBE": 0.19, "range": "0.06 eV, 38% of their mean size (0.03 eV without RPBE)"}, "clean": {"r²SCAN+rVV10": 0.23, "optB88-vdW": 0.13, "RPBE": 0.14}}, "top_above_the_free_molecule_eV": {"covered": {"rev-vdW-DF2": -2.02, "r²SCAN+rVV10": -2.53, "optB88-vdW": -2.0, "RPBE": 2.09, "range": "4.62 eV, 214% of their mean size (0.53 eV without RPBE)", "signs": "differ, but only by RPBE's"}, "clean": {"rev-vdW-DF2": -3.93, "r²SCAN+rVV10": -4.47, "optB88-vdW": -4.04, "RPBE": -1.4}}, "rise_of_the_top_from_the_clean_face_eV": {"rev-vdW-DF2": 1.92, "r²SCAN+rVV10": 1.94, "optB88-vdW": 2.05, "RPBE": 3.49, "range": "1.57 eV, 67% of their mean size (0.13 eV without RPBE)", "signs": "agree"}, "entrance": "PET-MAD pressed the molecule through the layer onto the slab and lifted it off in several ways, and DFT relaxed only the highest point of the lowest one or two, with the height of its centre held and springs that keep its bonds from stretching far, which can raise it. A point whose layer then moved by over 0.8 Å is passed over, so the easiest way in may be lower. It lay 2.8 Å from the slab, and at -0.76 eV against the free molecule in rev-vdW-DF2. So no clear barrier over the gas was seen, but the potential may hide one further in. The layer moved by up to 0.4 Å in that relaxation, so a point further in may lie higher.", "rates": {"about": "By transition-state theory, at kT/h over the highest in free energy of the top and the two sides, with no tunnelling, diffusion or count of equivalent paths. Where two fragments meet, a constant is per site, and is to be multiplied by both coverages. The adsorbate's atoms vibrate harmonically on a rigid slab, with imaginary modes and those under 50 cm⁻¹ raised to that, which understates the entropy of what is loosely bound. They leave out the layer's own vibrations and the entropy of its arrangements. The products apart have no energy here, so no rise to them is counted.", "°C": [200, 300, 400], "forward": {"rev-vdW-DF2_zero_point_change_to_the_top_eV": -0.01, "rev-vdW-DF2_prefactor_over_the_top_at_300_°C_per_s": "8.5e+12", "log10_rate_constant_per_s": {"rev-vdW-DF2": [11.3, 11.7, 11.9], "r²SCAN+rVV10": [11.2, 11.6, 11.8], "optB88-vdW": [11.6, 11.8, 12.0], "RPBE": [10.9, 11.3, 11.6], "range": [0.7, 0.5, 0.4], "range_without_RPBE": [0.4, 0.2, 0.2]}}, "from_the_gas": {"about": "Of an ideal gas that is trapped at every collision, and then either leaves or takes this step, on 15 sites a nm². It assumes a free way to where the path begins, which may be a ready hole in the layer, so the real chance may be orders of magnitude lower.", "collisions_per_site_and_s_at_10_Pa": [4700.0, 4300.0, 4000.0], "log10_chance_per_collision_if_the_way_in_is_free": {"rev-vdW-DF2": [0.0, 0.0, 0.0], "r²SCAN+rVV10": [0.0, 0.0, 0.0], "optB88-vdW": [0.0, 0.0, 0.0], "RPBE": [-27.5, -23.6, -20.9], "range": [27.5, 23.6, 20.9], "range_without_RPBE": [0.0, 0.0, 0.0]}}}, "in_rev-vdW-DF2": {"apart": {"Ru(EtCp)(dmpd)*": "Ru to 5 Ru; C to 1 Ru (×6); H to 1 Ru"}, "along_the_path": {"before": {"eV_against_the_top_on_the_structures_mesh": -0.15, "parting_Ru1–C13_Å": 2.17, "bonded": "Ru to 5 Ru; C to 1 Ru (×6); H to 1 Ru"}, "top": {"eV_against_the_top_on_the_structures_mesh": 0.0, "parting_Ru1–C13_Å": 2.52, "bonded": "Ru to 5 Ru; C to 1 Ru (×5); C to 2 Ru"}, "after": {"eV_against_the_top_on_the_structures_mesh": -0.59, "parting_Ru1–C13_Å": 3.57, "bonded": "Ru to 5 Ru; C to 1 Ru (×4); C to 2 Ru"}}, "at_the_top": {"bonds_to_the_slab_Å": {"Ru1–Ru(s)": [2.57, 2.6, 2.78, 2.81, 2.86], "C2–Ru(s)": [2.24], "C5–Ru(s)": [2.2], "C10–Ru(s)": [2.36], "C12–Ru(s)": [2.12], "C13–Ru(s)": [2.36, 2.43], "C34–Ru(s)": [2.42]}, "own_bonds_Å": {"C2–C5": 1.43, "C5–C6": 1.51, "C5–C10": 1.45, "C10–C12": 1.44, "Ru1–C13": 2.52, "C12–C13": 1.49, "C12–C16": 1.51, "C20–C24": 1.53, "Ru1–C27": 2.37, "C24–C27": 1.5, "Ru1–C28": 2.39, "C27–C28": 1.41, "Ru1–C30": 2.28, "C28–C30": 1.43, "Ru1–C32": 2.21, "C30–C32": 1.42, "Ru1–C34": 2.25, "C27–C34": 1.45, "C32–C34": 1.44}, "bader_charge_e": -0.59, "bader_charges_e": {"Ru1": 0.32, "C2": -0.16, "C5": -0.08, "C6": 0.03, "C10": -0.12, "C12": -0.09, "C13": -0.25, "C16": 0.02, "C20": 0.03, "C24": 0.05, "C27": -0.07, "C28": -0.1, "C30": -0.1, "C32": -0.1, "C34": -0.22}, "work_function_eV": {"the_layer_alone": 4.01, "with_it": 3.5}, "wavenumbers_cm-1": "160i 52 64 79 94 100 109 119 125 145 154 167 172 185 186 208 224 230 274 289 306 316 326 338 345 390 406 450 491 525 544 552 571 594 610 706 729 750 773 773 803 815 825 849 858 866 895 930 958 970 975 976 997 1002 1012 1022 1042 1048 1055 1060 1155 1156 1214 1227 1230 1282 1297 1325 1340 1346 1349 1352 1356 1360 1373 1396 1400 1408 1420 1430 1439 1442 1448 1461 1462 2708 2723 2866 2871 2906 2933 2934 2938 2947 2990 3000 3004 3024 3037 3044 3073 3096 3108 3120 3128", "to_the_nearest_spectators_Å": ["H35–C(l) 2.43", "C16–H(l) 2.48"], "structure_Å": "Ru1 0.00 0.00 0.79; C2 0.75 5.72 1.78; H3 1.84 5.69 1.74; H4 0.37 6.67 2.14; C5 -0.02 4.56 2.09; C6 -1.34 4.72 2.80; H7 -2.10 4.03 2.40; H8 -1.22 4.50 3.88; H9 -1.74 5.74 2.71; C10 0.48 3.21 1.95; H11 -0.28 2.46 2.18; C12 1.82 2.70 1.80; C13 1.96 1.22 1.79; H14 3.03 0.94 1.64; H15 1.63 0.72 2.70; C16 3.08 3.48 2.09; H17 3.15 3.72 3.17; H18 3.17 4.42 1.51; H19 3.95 2.87 1.80; C20 -3.14 1.47 4.04; H21 -3.44 0.55 4.57; H22 -2.28 1.91 4.57; H23 -3.97 2.19 4.10; C24 -2.79 1.17 2.58; H25 -3.69 0.82 2.03; H26 -2.50 2.09 2.06; C27 -1.72 0.13 2.42; C28 -0.50 0.04 3.13; H29 -0.14 0.79 3.83; C30 0.19 -1.15 2.75; H31 1.16 -1.48 3.12; C32 -0.62 -1.85 1.82; H33 -0.42 -2.84 1.40; C34 -1.81 -1.06 1.60; H35 -2.79 -1.45 1.24; Ru(s) -0.91 1.29 -1.53; Ru(s) 0.42 -1.12 -1.52; Ru(s) -2.19 -0.95 -0.78; Ru(s) 1.10 2.37 -0.16; Ru(s) 2.37 0.00 -0.19; Ru(s) -0.10 4.83 -0.09; C(l) -5.00 -2.39 1.60; H(l) 5.41 4.31 2.18"}}, "notes": ["In RPBE the reactant lies above the free molecule at this structure, so barriers and rates from that state mean little there."], "run_times": ["a search for a fragment's layers with the learned potential PET-MAD (190 atoms): 2,740 s on 16 vCPUs (AMD EPYC).", "anneals by molecular dynamics, and relaxations with a learned potential, and not DFT (136 atoms): 121 s on one shared H100.", "relaxations with a learned potential, and not DFT (136 atoms): 2 s on one shared H100.", "rev-vdW-DF2 relaxation of a slab in our DFT code, 4 runs (136 atoms): 371 to 714 s each on 16 vCPUs (AMD EPYC).", "rev-vdW-DF2 single point on a slab in our DFT code, with a search for lower electronic states, 3 runs (136 to 171 atoms): 202 to 995 s each on 16 vCPUs (AMD EPYC, Intel Xeon).", "a search for a fragment's poses with the learned potential PET-MAD (135 atoms): 2,777 s on 16 vCPUs (AMD EPYC).", "a search for a step's saddles with the learned potential PET-MAD, 4 runs (135 to 171 atoms): 1,752 to 3,038 s each on 16 vCPUs (AMD EPYC, Intel Xeon).", "a search for a fragment's poses among spectators with the learned potential PET-MAD (171 atoms): 3,809 s on 16 vCPUs (Intel Xeon).", "rev-vdW-DF2 search for a saddle and its ends in our DFT code, with the learned potential PET-MAD choosing the steps, 2 runs (171 atoms): 1,144 to 3,335 s each on 16 vCPUs (AMD EPYC).", "r²SCAN+rVV10 single point on a slab in our DFT code, with a search for lower electronic states, 2 runs (136 to 171 atoms): 408 to 482 s each on 16 vCPUs (AMD EPYC, Intel Xeon).", "optB88-vdW single point on a slab in our DFT code, with a search for lower electronic states, 2 runs (136 to 171 atoms): 75 to 119 s each on 16 vCPUs (AMD EPYC, Intel Xeon).", "RPBE single point on a slab in our DFT code, with a search for lower electronic states, 2 runs (136 to 171 atoms): 76 to 82 s each on 16 vCPUs (AMD EPYC).", "rev-vdW-DF2 force constants of an adsorbate by finite differences in our DFT code, 6 runs (171 atoms): 1,154 to 4,359 s each on 16 vCPUs (AMD EPYC, Intel Xeon)."]}